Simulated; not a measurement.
{"formula": "BaSnTeO6", "space_group": "P312", "property": "infrared spectrum", "method": {"name": "r²SCAN, from the harmonic vibrations at Γ and the Born charges", "program": "dft", "known_error": "In our tests of r²SCAN on 200 measured infrared and Raman lines of 41 crystals, half of the frequencies were within 1.6% and nine in ten within 7%, soft ones worst, but no intensity was compared with a measurement."}, "notes": ["By symmetry, the optical modes are 3A1, seen in Raman spectra alone; 5A2, seen in infrared spectra alone; and 8E, seen in both Raman and infrared spectra.", "Only a few kinds of bond are examined in naming a mode's motion, so it may also stretch others.", "The lines are at their harmonic, transverse frequencies. Stability away from Γ wasn't calculated. Intensities are areas, averaged over directions and for a mole of the formula as it's written. A relative one has the largest as 100, and is null where symmetry forbids the line. Brackets give the direction of the field that is absorbed. Only the main shares of the kinetic energy are given.", "The values leave out spin–orbit coupling.", "The remaining notes are on the crystal's structure and ground state.", "The gap in r²SCAN is typically 20 to 30% too narrow, by our tests."], "values": {"infrared_active_lines": 13, "strongest_line_cm-1": 521, "its_intensity_km_per_mol": 2372, "total_intensity_km_per_mol": 5260, "highest_polar_longitudinal_frequency_cm-1": 694, "lines": [{"frequency_cm-1": 92, "symmetry": "E (⊥ c)", "relative_intensity": 6, "raman_active": true, "kinetic_energy": "Ba 71%"}, {"frequency_cm-1": 112, "symmetry": "A2 (∥ c)", "relative_intensity": 6, "raman_active": false, "kinetic_energy": "Ba 60%, O 25%"}, {"frequency_cm-1": 144, "symmetry": "A2 (∥ c)", "relative_intensity": 0, "raman_active": false, "kinetic_energy": "Sn 62%, Te 27%"}, {"frequency_cm-1": 197, "symmetry": "E (⊥ c)", "relative_intensity": 1, "raman_active": true, "kinetic_energy": "O 94%"}, {"frequency_cm-1": 255, "symmetry": "A2 (∥ c)", "relative_intensity": 0, "raman_active": false, "kinetic_energy": "O 81%"}, {"frequency_cm-1": 281, "symmetry": "A1", "relative_intensity": null, "raman_active": true, "kinetic_energy": "O 100%"}, {"frequency_cm-1": 281, "symmetry": "E (⊥ c)", "relative_intensity": 27, "raman_active": true, "kinetic_energy": "O 49%, Sn 44%"}, {"frequency_cm-1": 323, "symmetry": "E (⊥ c)", "relative_intensity": 10, "raman_active": true, "kinetic_energy": "O 48%, Te 40%"}, {"frequency_cm-1": 457, "symmetry": "E (⊥ c)", "relative_intensity": 18, "raman_active": true, "kinetic_energy": "O 96%", "motion": "stretches Sn–O"}, {"frequency_cm-1": 521, "symmetry": "E (⊥ c)", "relative_intensity": 100, "raman_active": true, "kinetic_energy": "O 88%", "motion": "stretches Sn–O and Te–O"}, {"frequency_cm-1": 548, "symmetry": "A2 (∥ c)", "relative_intensity": 26, "raman_active": false, "kinetic_energy": "O 80%", "motion": "stretches Sn–O"}, {"frequency_cm-1": 557, "symmetry": "E (⊥ c)", "relative_intensity": 3, "raman_active": true, "kinetic_energy": "O 100%", "motion": "stretches Te–O"}, {"frequency_cm-1": 620, "symmetry": "A2 (∥ c)", "relative_intensity": 17, "raman_active": false, "kinetic_energy": "O 88%", "motion": "stretches Te–O"}, {"frequency_cm-1": 627, "symmetry": "A1", "relative_intensity": null, "raman_active": true, "kinetic_energy": "O 100%", "motion": "stretches Sn–O"}, {"frequency_cm-1": 656, "symmetry": "E (⊥ c)", "relative_intensity": 8, "raman_active": true, "kinetic_energy": "O 96%", "motion": "stretches Te–O"}, {"frequency_cm-1": 682, "symmetry": "A1", "relative_intensity": null, "raman_active": true, "kinetic_energy": "O 100%", "motion": "stretches Te–O"}]}, "structure": {"cell": {"a": 5.352, "c": 5.778}, "sites": [["Ba", "1a", 0, 0, 0], ["Sn", "1d", "1/3", "2/3", 0.5], ["Te", "1f", "2/3", "1/3", 0.5], ["O", "6l", 0.3922, 0.0184, 0.6927]], "relaxed_in": "r²SCAN", "starting_structure": "a calculated one, made by putting other elements into a structure from the Materials Project or the Crystallography Open Database and relaxing it with the learned potential PET-OMat"}, "ground_state": {"method": "r²SCAN", "program": "dft", "energy_above_hull_meV_per_atom": 0, "magnetic_order": "none"}, "notes_on_the_results": {"notes": ["The Born charges, as means over directions and each element's atoms, are 2.84 for Ba, 3.74 for Sn, 4.66 for Te and −1.87 for O. A line's dipole needn't follow from the mean Born charges, since their principal values run from 2.36 to 4.44 for Sn, from 3.42 to 5.28 for Te and from −2.51 to −1.14 for O."]}, "run_times": {"this_property": ["r²SCAN DFPT Γ-point phonons, permittivity and Born charges with their ground state (9 atoms, 81 k-points, further k-points of its own for the field's response): 16 s on 16 vCPUs (AMD EPYC)."]}}